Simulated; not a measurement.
{"formula": "TaPt2", "space_group": "Cmcm", "property": "shifts of the vibrations at Γ with pressure", "method": {"name": "harmonic modes at Γ, from force constants by perturbation theory in r²SCAN, in cells with 2% less and more volume, with the shape and atoms relaxed", "program": "The DFT code, with our own scripts for the modes and their slopes", "known_error": "In our only test on a metal, Sb, the slope was nearly twice the measured one, while in 14 insulators without moments, half of 62 measured slopes, all under 10 cm⁻¹ per GPa, were met within 0.4."}, "notes": ["A Grüneisen parameter is −d ln ν/d ln V, and a slope is that times the frequency over the bulk modulus, both at zero pressure and 0 K.", "In our tests, two codes' Grüneisen parameters differed by up to 0.15 for lines above 170 cm⁻¹, and mostly by up to 0.4 for those from 90 to 150, and none under 90 was compared. For a line near 90 cm⁻¹ that pressure softens fast, they were −5.9 and −4.4.", "The k-points can move a metal's low modes far: in our tests a denser mesh raised one by half in one metal, and made a large imaginary one real in another.", "The values leave out spin–orbit coupling."], "caution": "Some of these results are doubtful; see the notes after them.", "values": {"highest_mode_slope_cm-1_per_GPa": 1.3, "highest_mode_gruneisen_parameter": 1.83, "least_gruneisen_parameter_of_modes_from_50_cm-1": 1.6, "modes": [{"frequency_cm-1": 50, "symmetry": "Ag", "allowed_in": "Raman", "gruneisen_parameter": 5.1, "slope_cm-1_per_GPa": 1.0, "kinetic_energy_and_motion": "Pt 84%, Ta 16%"}, {"frequency_cm-1": 84, "symmetry": "B1g", "allowed_in": "Raman", "gruneisen_parameter": 2.8, "slope_cm-1_per_GPa": 0.9, "kinetic_energy_and_motion": "Pt 99%"}, {"frequency_cm-1": 116, "symmetry": "B3g", "allowed_in": "Raman", "gruneisen_parameter": 2.8, "slope_cm-1_per_GPa": 1.2, "kinetic_energy_and_motion": "Pt 68%, Ta 32%"}, {"frequency_cm-1": 117, "symmetry": "B1g", "allowed_in": "Raman", "gruneisen_parameter": 2.8, "slope_cm-1_per_GPa": 1.2, "kinetic_energy_and_motion": "Pt 65%, Ta 35%"}, {"frequency_cm-1": 118, "symmetry": "B2g", "allowed_in": "Raman", "gruneisen_parameter": 3.4, "slope_cm-1_per_GPa": 1.6, "kinetic_energy_and_motion": "Pt 100%"}, {"frequency_cm-1": 130, "symmetry": "B1g", "allowed_in": "Raman", "gruneisen_parameter": 3.3, "slope_cm-1_per_GPa": 1.6, "kinetic_energy_and_motion": "Ta 64%, Pt 36%"}, {"frequency_cm-1": 145, "symmetry": "Ag", "allowed_in": "Raman", "gruneisen_parameter": 2.7, "slope_cm-1_per_GPa": 1.5, "kinetic_energy_and_motion": "Ta 82%, Pt 18%"}, {"frequency_cm-1": 161, "symmetry": "B3g", "allowed_in": "Raman", "gruneisen_parameter": 3.1, "slope_cm-1_per_GPa": 1.9, "kinetic_energy_and_motion": "Ta 68%, Pt 32%"}, {"frequency_cm-1": 165, "symmetry": "B2u", "allowed_in": "infrared", "gruneisen_parameter": 1.6, "slope_cm-1_per_GPa": 1.0, "kinetic_energy_and_motion": "Pt 100%"}, {"frequency_cm-1": 181, "symmetry": "Ag", "allowed_in": "Raman", "gruneisen_parameter": 1.83, "slope_cm-1_per_GPa": 1.3, "kinetic_energy_and_motion": "Pt 98%"}], "other_modes_as_cm-1_and_gruneisen_parameter": [[63, 3.9], [107, 3.5], [115, 3.5], [125, 3.8], [142, 3.0]], "bulk_modulus_GPa": 263, "percent_change_of_axes_for_1_percent_of_volume": {"a": 0.3, "b": 0.32, "c": 0.38}}, "structure": {"cell": {"a": 8.436, "b": 4.808, "c": 4.768}, "sites": [["Ta", "4c", 0, 0.2324, 0.25], ["Pt", "8g", 0.162, 0.7212, 0.25]], "relaxed_in": "r²SCAN", "starting_structure": "a measured one from the Crystallography Open Database"}, "ground_state": {"method": "r²SCAN", "program": "dft", "energy_above_hull_meV_per_atom": 0, "magnetic_order": "none"}, "notes_on_the_results": {"notes": ["If it's really a metal, free electrons largely hide the infrared lines.", "A separate calculation of its harmonic spectrum, by frozen waves, found no imaginary mode at its own wavevectors."]}, "run_times": {"this_property": ["r²SCAN relaxation in a fixed cell, 6 runs (6 atoms, 900 k-points): from 10 s (3 steps) to 34 s (4 steps) on 16 vCPUs, summing to 2.0 min.", "r²SCAN DFPT Γ-point phonons with their ground state, 3 runs (6 atoms, 900 k-points): 2.2 to 5.9 min each on 16 vCPUs (AMD EPYC), summing to 10 min.", "Together these used 3.3 vCPU-hours."]}}